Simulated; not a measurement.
{"formula": "BaTe4O9", "space_group": "C2/c", "property": "point defect", "of": {"defect": "interstitial Te"}, "method": {"name": "HSE06 supercell at one k-point, with the atoms held where r²SCAN left them after a search in PBEsol, and corrected for its size", "program": "VASP 6.6.1, with our DFT code for the band gap and the permittivities, and pydefect 0.10.1 for the correction"}, "notes": ["Charges from +4 to −4 were calculated, in a supercell of 112 atoms whose images lie 9.1 Å apart. There, at one mean-value k-point, away from Γ, VASP relaxed 27 defect structures with PBEsol, and then, with r²SCAN, the best at each charge that the defect held. A relaxation stops, often at its first step in the second functional, once it is predicted to gain under 4 meV more in the first or 8 meV in the second, and that gain is counted. One that runs out of steps may have up to 50 meV left. The size correction (after Kumagai and Oba) uses a static permittivity of 10 to 32 by axis.", "Only its likeliest places were calculated, so a lower one may have been missed. Only the nearest neighbours are listed, so longer bonds may be left out.", "The remaining notes are on the crystal's structure and ground state.", "The gap in r²SCAN is typically 20 to 30% too narrow, by our tests."], "caution": "Some of these results are doubtful; see the notes after them.", "values": {"host_band_gap_eV": 4.3, "stable_charges": [4, 2, 0, -2, -4], "further_charges_may_be_stable": true, "transition_levels": [{"charges": "+4/+2", "above_valence_band_eV": 1.17, "below_conduction_band_eV": 3.13}, {"charges": "+2/0", "above_valence_band_eV": 1.82, "below_conduction_band_eV": 2.48}, {"charges": "0/-2", "above_valence_band_eV": 2.84, "below_conduction_band_eV": 1.46}, {"charges": "-2/-4", "above_valence_band_eV": 3.6, "below_conduction_band_eV": 0.7}]}, "structure": {"cell": {"a": 19.693, "b": 4.55, "c": 23.294, "beta": 113.13}, "sites": [["Ba", "8f", 0.2089, 0.2174, 0.1596], ["Te", "8f", 0.0398, 0.323, 0.6528], ["Te", "8f", 0.0831, 0.348, 0.5086], ["Te", "8f", 0.1129, 0.1727, 0.2813], ["Te", "8f", 0.197, 0.0159, 0.4498], ["O", "8f", 0.0064, 0.4975, 0.0566], ["O", "8f", 0.0602, 0.2833, 0.1822], ["O", "8f", 0.0906, 0.2145, 0.746], ["O", "8f", 0.1128, 0.2611, 0.4349], ["O", "8f", 0.1261, 0.2633, 0.6412], ["O", "8f", 0.1361, 0.311, 0.0321], ["O", "8f", 0.1672, 0.0651, 0.8607], ["O", "8f", 0.203, 0.2355, 0.2763], ["O", "8f", 0.2383, 0.1782, 0.551]], "relaxed_in": "r²SCAN", "starting_structure": "a measured one from the Crystallography Open Database"}, "ground_state": {"method": "r²SCAN", "program": "our DFT code", "energy_above_hull_meV_per_atom": 0, "magnetic_order": "none"}, "notes_on_the_results": {"notes": ["VASP then ran HSE06 on nine of the defect's structures and on the perfect cell, with the atoms held. Those are the states that were stable in r²SCAN or might become so, and the hybrid hasn't tested any other charge. The valence-band top is the perfect cell's highest level, moved by r²SCAN's step from its k-point to the true top, and the gap of 4.3 eV is HSE06's by our DFT code. These values leave out spin–orbit coupling, which narrows the ground state's gap by 0.07 eV.", "As the Fermi level rises through the gap, the defect's charge goes from +4 to +2, then 0, then −2, then −4. (+4/+2) lies 1.17 eV above the valence-band top and 3.13 eV below the conduction-band bottom. It takes more than one electron at once (negative U), and there the charge +3 lies 0.26 eV higher. (+2/0) lies 1.82 eV above the valence-band top and 2.48 eV below the conduction-band bottom. It takes more than one electron at once, but there the charge +1 lies 0.05 eV higher, so near that a negative U isn't shown. (0/−2) lies 2.84 eV above the valence-band top and 1.46 eV below the conduction-band bottom. It takes more than one electron at once (negative U), and there the charge −1 lies 0.91 eV higher. (−2/−4) lies 3.60 eV above the valence-band top and 0.70 eV below the conduction-band bottom. It takes more than one electron at once (negative U), and there the charge −3 lies 0.48 eV higher.", "Counting from the valence-band top, the study from r²SCAN's energies, in the same gap, has (+4/+2) at 1.07 eV; (+2/+1) at 1.61 eV; (+1/0) at 1.74 eV; (0/−2) at 2.78 eV; (−2/−4) at 3.55 eV.", "At a charge of +4, it has 4 O at 1.87 to 2.13 Å, and one Te atom has moved 1.1 Å away from it. At a charge of +2, it has 3 O at 1.97 to 2.22 Å. At a charge of 0, it has 2 O at 2.21 to 2.30 Å, and one O atom has moved 0.8 Å off its site. At a charge of −2, it has 6 Te at 2.92 to 3.37 Å and 7 O at 2.99 to 3.52 Å, and 2 O atoms have moved 1.2 Å away from it. At a charge of −4, it has 6 Te at 2.94 to 3.40 Å and 8 O at 2.98 to 3.56 Å, and 2 O atoms have moved 1.2 Å away from it.", "At a charge of +3, HSE06 leaves a force of 0.8 eV/Å, net of any in the perfect cell, on an atom of a localised state that misses being stable by 0.26 eV, so that state might gain up to some tenths of an eV by relaxing.", "At a charge of −4 at least one starting structure didn't settle, or rearranged the whole cell, and is left out. The search stops at a charge of +4, though the defect has more electrons to lose. So a level may be missing where the Fermi level is low.", "In the study in r²SCAN, the last electron at a charge of −4 is bound hardly more deeply, if at all, than one that traps itself in the perfect crystal, which gains 1.04 eV with its self-interaction avoided. So it may belong or pass to the host, and that charge may not be stable. HSE06 often makes so wide a gap too narrow, by a few tenths of an eV or, in the widest, by over 2 eV, so levels may lie further from one edge or both than is given, and one just inside the true gap may be missed."], "on_the_method": {"known_error": "This sort of defect wasn't checked systematically, but donors' levels deeper than 0.1 eV were 0.3 eV from measured ones on average, and anion vacancies' 0.5 eV."}}, "run_times": {"this_property": ["Our DFT code, HSE06 single point with band energies (56 atoms, 12 k-points, bands at 3 k-points): 13 min on 32 vCPUs (AMD EPYC).", "Our DFT code, r²SCAN single point with band energies (56 atoms, 40 k-points, bands at 4 k-points): 27 s on 16 vCPUs (AMD EPYC).", "Our DFT code, r²SCAN DFPT Γ-point phonons, permittivity and Born charges with their ground state (56 atoms, 12 k-points, further k-points of its own for the field's response): 5.2 min on 16 vCPUs (AMD EPYC).", "pydefect, finite-size charge corrections, 39 runs: 2 to 4 s each on 4 vCPUs, summing to 1.7 min.", "Its runs, timed or not, include those on the perfect crystal, and the semilocal search for the defect's structures."]}}